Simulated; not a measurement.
{"formula": "BAsO4", "space_group": "I-4", "property": "thermal expansion", "method": {"name": "the quasi-harmonic approximation to first order (Grüneisen's relation), by finite displacements in r²SCAN", "program": "The DFT code for the forces and stresses, with our own scripts for the phonons and their sums", "known_error": "In our test of r²SCAN on 31 insulators without moments, mostly simple and all bonded in three dimensions, the mean coefficient near 300 K was typically 9% from the measured one, and nine in ten were within 20%, while the seven whose axes were compared, all uniaxial, were typically 1 × 10⁻⁶/K off along an axis and 4 at worst, which a crystal that expands more may exceed."}, "notes": ["The phonons are frozen waves at 3 special wavevectors, in supercells of up to 24 atoms, with the crystal pulled and pushed by up to 0.8%.", "The modes and the stiffness are kept as at 0 K, so above 300 K a real crystal's coefficient usually rises further than these do.", "The full quasi-harmonic approximation, which lets the crystal soften as it swells and here, as a simplification, takes each frequency as a straight line in the strain, tends to overshoot in insulators.", "The listed modes are at the volume of 0 K, and their Grüneisen parameters are for pressure from all sides. A single mode's is less sure than a group's, above all at a low frequency.", "Left out are defects, melting and other changes of phase, and any anharmonicity beyond the modes' shift with strain.", "A mean coefficient is over the directions, and at one temperature unless a range is named. The bulk moduli are Reuss's bound. Those at 0 and 300 K are the static lattice's at those temperatures' volumes, so they have only the softening that comes from swelling. The modes are grouped by frequency, and their Grüneisen parameters are weighted by heat capacity. Those, the thermal pressures and any compliances are at the volume of 0 K with zero-point motion, and the mean coefficient is the thermal pressure over three times the modulus there.", "Wavevectors q are in the reciprocal axes of the conventional cell.", "The remaining notes are on the crystal's structure and ground state.", "The gap in r²SCAN is typically 20 to 30% too narrow, by our tests."], "structure": {"cell": {"a": 4.486, "c": 6.813}, "sites": [["B", "2a", 0, 0, 0], ["As", "2c", 0, 0.5, 0.25], ["O", "8g", 0.1579, 0.2246, 0.1175]], "relaxed_in": "r²SCAN", "starting_structure": "a measured one from the Crystallography Open Database"}, "values": {"mean_linear_expansion_at_300_K_1e-6_per_K": 5.2, "expansion_by_axis_at_300_K_1e-6_per_K": {"a": 7.9, "b": 7.9, "c": -0.2}, "thermal_pressure_by_axis_at_300_K_MPa_per_K": {"a": 0.85, "b": 0.85, "c": 0.74}, "compliances_at_0_K_per_TPa": {"S11 + S12": 14.1, "S13": -5.52, "S33": 12.4}, "mean_linear_expansion_by_temperature_1e-6_per_K": {"100 K": 1.3, "200 K": 3.5, "300 K": 5.2, "400 K": 6.3, "500 K": 7.0, "700 K": 7.8, "1000 K": 8.3, "1300 K": 8.5}, "mean_linear_expansion_from_300_to_1000_K_1e-6_per_K": 7.4, "fully_quasi_harmonic_expansion_at_300_K_1e-6_per_K": 5.2, "mean_gruneisen_parameter_at_300_K": 0.4, "mean_frequency_by_third_of_the_modes_cm-1": {"lowest": 207, "middle": 525, "highest": 938}, "gruneisen_parameter_by_third_of_the_modes": {"lowest": 0.3, "middle": 0.6, "highest": 0.3}, "part_of_mean_expansion_by_third_of_the_modes_1e-6_per_K": {"lowest": 2.1, "middle": 2.5, "highest": 0.6}, "thermal_pressure_at_300_K_MPa_per_K": 0.84, "zero_point_swelling_percent_of_volume": 1.05, "volume_at_300_K_Å3_per_atom": 11.57, "density_at_300_K_g_per_cm3": 3.58, "static_bulk_modulus_GPa": 56, "bulk_modulus_at_0_K_GPa": 54, "bulk_modulus_at_300_K_GPa": 54, "heat_capacity_at_constant_pressure_at_300_K_J_per_K_mol_atoms": 14.6, "specific_heat_at_300_K_J_per_g_K": 0.587, "calculated_wavevectors": [{"at": "q = (1/4, 1/4, 1/2)", "percent_of_zone": 50.0, "modes_as_cm-1_and_gruneisen_parameter": [[102, -0.3], [143, 0.3], [154, 0.6], [239, 0.55], [263, 0.39], [344, 0.32], [370, 0.36], [418, 0.55], [462, 0.45], [540, 0.73], [569, 0.81], [784, 0.36], [837, 0.36], [858, 0.3], [907, 0.5], [928, 0.56], [1012, 0.03], [1085, 0.25]]}, {"at": "q = (1/4, 1/4, 0)", "percent_of_zone": 25.0, "modes_as_cm-1_and_gruneisen_parameter": [[100, 0.3], [103, 0.0], [124, 0.6], [230, 0.88], [244, 0.65], [347, 0.18], [364, 0.35], [440, 0.66], [472, 0.42], [540, 0.83], [580, 0.58], [807, 0.39], [819, 0.35], [851, 0.36], [901, 0.48], [916, 0.52], [1003, 0.03], [1098, 0.23]]}, {"at": "q = (1/4, 1/4, 1)", "percent_of_zone": 25.0, "modes_as_cm-1_and_gruneisen_parameter": [[145, -0.1], [157, 0.2], [196, 0.17], [219, 0.42], [279, 0.21], [323, 0.41], [377, 0.39], [426, 0.54], [433, 0.54], [535, 0.62], [575, 0.93], [762, 0.36], [855, 0.28], [857, 0.28], [926, 0.57], [934, 0.58], [1017, 0.03], [1081, 0.24]]}]}, "measured": ["The measured bulk modulus is 49 ± 2 GPa, from lattice parameters under pressure (quoted by Cairns and Goodwin, Physical Chemistry Chemical Physics, 2015).", "Measured: density 3.642 g/cm³ (tetragonal, calculated from X-ray cell).", "Measured: density 3.64 g/cm³ (tetragonal, 298 K).", "Measured: density 3.64 g/cm³.", "Measured: volume 11.26 Å³/atom (diffraction)."], "ground_state": {"method": "r²SCAN", "program": "dft", "energy_above_hull_meV_per_atom": 0, "magnetic_order": "none"}, "notes_on_the_results": {"notes": ["As a check, a set that samples the zone more coarsely (2 special wavevectors, in supercells of up to 24 atoms) gives a mean coefficient of 5.1 × 10⁻⁶/K and a mean Grüneisen parameter of 0.40, both at 300 K. Along an axis the two sets' coefficients differ by up to 0.1 × 10⁻⁶/K. Both sets were chosen by the learned potentials PET-OMAD and PET-MAD, which give 2.2 and 6.0 × 10⁻⁶/K for the mean coefficient at 300 K, on structures that the potentials relaxed and DFT didn't.", "In the coarser set of wavevectors, the Grüneisen parameters of the groups of modes differ by up to 0.02, and their mean frequencies by up to 2%.", "Modes with a negative Grüneisen parameter cancel 4% of what the rest adds to the mean coefficient. In the coarser set that share is 1%.", "In DFT the crystal has no imaginary mode at the wavevectors that were calculated for these numbers, near the volume that zero-point motion gives it. It is stable throughout the zone in the learned potentials PET-OMAD, PET-MAD and PET-OMat, on structures that the potentials relaxed and DFT didn't.", "A separate calculation of its harmonic spectrum, by frozen waves, found no imaginary mode at its own wavevectors.", "The remaining notes are on the crystal's structure and ground state.", "An estimate puts this formula's other structure higher. It rests on a stored DFT result in the DFT code's r²SCAN+rVV10, shifted by a fit to the scale of the DFT code's r²SCAN. Only the shift depends on a structure that a learned potential relaxed."]}, "run_times": {"this_property": ["The learned potential PET-OMAD, relaxation, and quasi-harmonic phonons in supercells (6-atom unit cell): 72 s on 4 vCPUs (Intel Xeon).", "The learned potential PET-MAD, relaxation, and quasi-harmonic phonons in supercells (6-atom unit cell): 1.8 min on 4 vCPUs (Intel Xeon).", "The learned potential PET-OMat, relaxation, and quasi-harmonic phonons in supercells (6-atom unit cell): 76 s on 4 vCPUs (Intel Xeon).", "r²SCAN single point, 216 runs: from 4 s (6 atoms, 300 k-points) to 48 s (24 atoms, 45 k-points) on 4 vCPUs, summing to 68 min.", "Together these used 4.8 vCPU-hours."]}}